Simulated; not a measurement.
{"formula": "Ba2InReO6", "space_group": "Fm-3m", "property": "electric field gradients and quadrupole couplings", "method": {"name": "r²SCAN", "program": "dft", "known_error": "In our tests on 74 crystals, none a known magnet or with a U, 83 quadrupole couplings lay typically 10% from the measured ones, but small ones can be far off, and in four salts with nearly degenerate d orbitals Fe's Mössbauer splittings were mostly 1.6 to 3 times too large."}, "notes": ["The gradients are for atoms at rest. Vzz is the tensor's principal value of largest size. A coupling is the size of eQVzz/h, for the isotope's tabulated quadrupole moment Q (Stone, IAEA, INDC(NDS)-0833, 2021).", "Spin–orbit coupling is left out, which can move the gradients at and beside In and Re. In our tests it moved some heavy elements' by next to nothing, and Bi's in Bi₂Se₃ by over half.", "The gradients are those of the magnetic state, whose order, uneven filling of the orbitals or slight distortion can give a site a gradient or an asymmetry that the structure's symmetry forbids. Where it makes a site's atoms differ, the largest is given. An NQR line leaves out the hyperfine field of that order, which would split it.", "The remaining notes are on the crystal's structure and ground state.", "Without a U, r²SCAN can turn an insulating oxide or halide with moments into a metal.", "The magnetic orders were compared without spin–orbit coupling, which is strong on Re, and can change which is lowest.", "r²SCAN can give a metal moments that are too large, or that the real one lacks, and can choose the wrong order."], "caution": "The crystal's structure or ground state is in some doubt; see the notes after the results.", "values": {"sites": {"Ba": {"Vzz_1e21_V_per_m2": 0.0}, "In": {"Vzz_1e21_V_per_m2": 0.0}, "Re": {"Vzz_1e21_V_per_m2": 0.0}, "O": {"Vzz_1e21_V_per_m2": 6.83, "asymmetry": 0.0, "Vzz_axis": "along ⟨100⟩ (along its bonds to In and Re)", "isotope": "17O", "quadrupole_coupling_size_MHz": 4.23, "highest_NQR_line_MHz": 1.27}}}, "structure": {"cell": {"a": 8.245}, "sites": [["Ba", "8c", 0.25, 0.25, 0.25], ["In", "4a", 0, 0, 0], ["Re", "4b", 0.5, 0.5, 0.5], ["O", "24e", 0.2609, 0, 0]], "relaxed_in": "r²SCAN", "starting_structure": "a calculated one from the Materials Cloud three-dimensional crystals database, as copied in the data set Massive Atomic Diversity"}, "ground_state": {"method": "r²SCAN", "program": "dft", "energy_above_hull_meV_per_atom": 8, "magnetic_order": "ferromagnetic"}, "notes_on_the_results": {"notes": ["Among the atoms of O, Vzz lies along 3 different directions.", "By Löwdin's projections, O's p orbital along the axis of Vzz holds 1.56 electrons, and the two across it 1.72 each on average. These counts move charge from anions to cations, so they compare only between sites with like neighbours, and to about 0.03 electron. In our tests an imbalance of under 0.2 electron followed the gradient poorly.", "The remaining notes are on the crystal's structure and ground state.", "The Re ions lie on a symmetry axis and, by a rough count from the net moment, may have their d level partly filled. Uniform strains that split it led to no clearly lower state, but no run started from a Jahn–Teller distortion that alternates from ion to ion. So r²SCAN could have missed a gap that needs such a distortion, or an order of the orbitals or charges."]}, "run_times": {"this_property": ["r²SCAN single point with electric field gradients, 2 runs (10 atoms, spin-polarised): 9 s (11×11×11 k-mesh) and 15 s (14×14×14 k-mesh) on 16 vCPUs (AMD EPYC).", "r²SCAN single point (10 atoms, 864 k-points, spin-polarised): 16 s on 4 vCPUs (AMD EPYC).", "Together these used 7.5 vCPU-minutes."]}}